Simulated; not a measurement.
{"formula": "CaYV2O6", "space_group": "Pc", "property": "magnetic ordering temperature, exchange couplings and magnons", "method": {"name": "r²SCAN+U (U = 1 eV on V) fit to collinear orders' energies, with a classical Monte Carlo", "program": "The DFT code and UppASD 6.0.2", "known_error": "On oxides and fluorides with a U it was mostly too low, and came within a quarter of the measured ordering temperature for 7 of 9 in our first test but only 1 of 11 in a second, where it gave 0.1 to 2 times the measured one, and it was far too high for a ferromagnetic iodide."}, "notes": ["The couplings are from the energies of collinear orders, with the relaxed crystal held. 24 runs were made, in cells of up to 40 atoms. The k-meshes have 45 to 90 points.", "The magnons are from linear spin-wave theory without anisotropy.", "The Curie–Weiss temperature is much rougher than an ordering temperature, and can have the wrong sign where couplings compete.", "A coupling's neighbours are the number of such pairs that an atom of its first site has, on average.", "With a U the couplings and magnons may still be too strong. Classical spins order too low, which can hide that in the temperature.", "An element's sites are numbered as they come in the structure.", "The remaining notes are on the crystal's structure and ground state.", "In our tests on oxides, the gap in r²SCAN with a U missed measured ones by 0.5 eV on average, and was about as often too wide as too narrow.", "r²SCAN+U can choose the wrong magnetic order, or give one to a crystal that really has none."], "caution": "Some of these results are doubtful; see the notes after them.", "structure": {"cell": {"a": 5.266, "b": 5.505, "c": 9.222, "beta": 124.51}, "sites": [["Ca", "2a", 0, 0.1959, 0], ["Y", "2a", 0.4748, 0.3154, 0.4988], ["V", "2a", 0.2383, 0.2458, 0.7497], ["V", "2a", 0.7383, 0.2465, 0.2491], ["O", "2a", 0.0943, 0.0535, 0.3006], ["O", "2a", 0.3959, 0.4566, 0.202], ["O", "2a", 0.4809, 0.0632, 0.7007], ["O", "2a", 0.573, 0.2805, 0.999], ["O", "2a", 0.8857, 0.2219, 0.4989], ["O", "2a", 0.9972, 0.4462, 0.7916]], "relaxed_in": "r²SCAN+U (U = 1 eV on V)", "starting_structure": "a guess, made by putting other elements into another crystal's structure, and relaxing or resizing it with learned potentials"}, "values": {"neel_temperature_K": 161, "mean_field_temperature_K": 228, "curie_weiss_temperature_K": 72, "model_keeps_the_order": true, "magnon_bandwidth_meV": 153, "fastest_magnon_speed_km_per_s": 15, "mean_spins_with_what_they_induce_μB": {"V1": 1.0, "V2": 2.0}, "chief_couplings": [{"pair": "V1–V2", "distance_Å": 3.78, "neighbours": 1, "spins": "parallel", "J_meV": 13.1}, {"pair": "V1–V2", "distance_Å": 3.78, "neighbours": 1, "spins": "parallel", "J_meV": 7.4}, {"pair": "V1–V2", "distance_Å": 3.8, "neighbours": 1, "spins": "opposed", "J_meV": -9.7}, {"pair": "V1–V2", "distance_Å": 3.8, "neighbours": 1, "spins": "opposed", "J_meV": -8.2}, {"pair": "V1–V2", "distance_Å": 3.84, "neighbours": 1, "spins": "parallel", "J_meV": 13.7}, {"pair": "V1–V2", "distance_Å": 3.84, "neighbours": 1, "spins": "parallel", "J_meV": 6.8}]}, "ground_state": {"method": "r²SCAN+U", "program": "dft", "energy_above_hull_meV_per_atom": 6, "magnetic_order": "antiferromagnetic"}, "notes_on_the_results": {"notes": ["They are fitted to E = −Σ J e·e over pairs of unit vectors, so a positive J favours parallel spins. There are 7 couplings, out to 5.3 Å, which take in those of longer bonds. Of the couplings, 1 is too small to tell from none, and taken as none. The fit has no separate term for one bond within that reach, at 5.27 Å, so its coupling is either missing or taken in by others. The fit misses the energies by 1.3 meV per spin, where those energies span 59 meV per spin. So large a misfit could hide weak couplings that matter, so the results are rough.", "All of one atom's couplings add up to: V1 +58.9, V2 +58.9 meV. In such a sum each counts as positive where it favours this order. In the model, parallel spins lie 18 meV per spin above this order, with the structure held.", "In the model this order is stable against every small turn, so no spiral, canting or other order lies lower.", "With the same couplings, quantum spins that all had one S would have mean-field and Curie–Weiss temperatures (S + 1)/S times as large as these classical ones. But the model's moments differ in size, and if the real spins do too, no such factor holds.", "The remaining notes are on the crystal's structure and ground state.", "The crystal's structure is within 0.1 Å of space group Pmn2_1.", "The crystal lies 6 meV per atom above another structure of this formula, one built by analogy with a form of CaNdMn₂O₆, in space group P2_1."]}, "run_times": {"this_property": ["r²SCAN+U single point, 24 runs (spin-polarised): from 15 s (20 atoms, 90 k-points) to 92 s (40 atoms, 48 k-points) on 16 vCPUs (AMD EPYC), summing to 20 min.", "UppASD, classical Heisenberg Monte Carlo temperature scan with the model's ground state and spin waves (4 spins and 12 couplings per cell, supercells of some thousands of spins): 19 s on 16 vCPUs (AMD EPYC).", "Together these used 5.5 vCPU-hours."]}}